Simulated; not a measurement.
{"formula": "NaYSiO4", "space_group": "Pnma", "property": "elastic stiffness", "method": {"name": "r²SCAN, from the stresses under strains of about 1% with the atoms relaxed, at 0 K", "program": "dft", "known_error": "In our tests of r²SCAN on semiconductors and insulators without moments, the bulk modulus was typically 6% from the measured one (167 crystals), and the shear modulus 4%, mostly too high (57)."}, "notes": ["The constants are the independent ones, in Voigt's notation, with x along a and y in the plane of a and b.", "The first three moduli are a polycrystal's, as Hill's means of Reuss's and Voigt's bounds, and they give the sound speeds and the Debye temperature. The hydrostatic bulk modulus is a single crystal's, in the limit of zero pressure. The minimum conductivity is Cahill's estimate of what vibrations alone would carry in the same solid fully disordered, at high temperature, and isn't the crystal's.", "An elastically stable crystal can still have unstable vibrations.", "The remaining notes are on the crystal's structure and ground state.", "The gap in r²SCAN is typically 20 to 30% too narrow, by our tests."], "caution": "The crystal's structure or ground state is in some doubt; see the notes after the results.", "values": {"bulk_modulus_GPa": 104, "shear_modulus_GPa": 53.6, "young_modulus_GPa": 137, "poisson_ratio": 0.28, "elastically_stable": true, "elastic_constants_GPa": {"C11": 178, "C12": 72.8, "C13": 73.2, "C22": 171, "C23": 62.3, "C33": 172, "C44": 49.6, "C55": 59.3, "C66": 55.8}, "density_g_per_cm3": 3.7, "hydrostatic_bulk_modulus_GPa": 104, "bulk_modulus_bounds_GPa": [104, 104], "shear_modulus_bounds_GPa": [53.5, 53.8], "universal_anisotropy_index": 0.02, "bulk_over_shear_modulus": 1.94, "young_moduli_along_x_y_z_GPa": [132, 134, 135], "linear_compressibilities_along_x_y_z_per_TPa": [2.84, 3.42, 3.36], "longitudinal_sound_speed_km_per_s": 6.89, "transverse_sound_speed_km_per_s": 3.81, "mean_sound_speed_km_per_s": 4.25, "debye_temperature_K": 536, "minimum_lattice_thermal_conductivity_W_per_m_K": 1.5}, "structure": {"cell": {"a": 11.157, "b": 6.413, "c": 5.125}, "sites": [["Na", "4a", 0, 0, 0], ["Y", "4c", 0.2197, 0.25, 0.499], ["Si", "4c", 0.401, 0.25, 0.9367], ["O", "4c", 0.038, 0.25, 0.6698], ["O", "4c", 0.388, 0.25, 0.2498], ["O", "8d", 0.1704, 0.552, 0.2971]], "relaxed_in": "r²SCAN", "starting_structure": "a measured one from the Crystallography Open Database"}, "ground_state": {"method": "r²SCAN", "program": "dft", "energy_above_hull_meV_per_atom": 0, "magnetic_order": "none"}, "notes_on_the_results": {"notes": ["The remaining notes are on the crystal's structure and ground state.", "The crystal's relaxation began in space group Pna2_1 with 28 atoms in the primitive cell, and ended within 0.03 Å of the higher symmetry of space group Pnma.", "Learned potentials relaxed some other structures of this formula and put them higher, and DFT didn't calculate them, so one may still be lower."]}, "run_times": {"this_property": ["r²SCAN relaxation in a fixed cell for the elastic constants, 7 runs (28 atoms, 48 k-points): from 12 s (1 step) to 32 s (5 steps) on 16 vCPUs (AMD EPYC), summing to 3.1 min."]}}